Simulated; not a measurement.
{"formula": "Na2Te", "space_group": "Fm-3m", "property": "relaxed structure and ground state", "method": {"name": "optB86b-vdW", "program": "VASP 6.6.1", "in_general": "The crystal is relaxed with density functional theory in VASP, a plane-wave PAW code, using optB86b-vdW, a nonlocal van der Waals functional, with spin. DFT starts from a learned potential's guess (PET-MAD or PET-OMat) where that lies near the starting structure, and from the starting structure too where the guess goes far. A few collinear magnetic orders are tried wherever a moment survives, and the relaxation keeps the starting symmetry unless such an order lowers it. All this is at 0 K, for perfectly ordered crystals, without zero-point energy, spin–orbit coupling or a Hubbard U. VASP gives the energies, forces and stresses, and our own optimiser moves the atoms and the cell, with the stress corrected for the finite cutoff.", "caveats": ["Spin–orbit coupling, which is left out, may narrow this gap. In our tests on 257 tellurides, pooled over methods from PBE and r²SCAN to hybrids and G₀W₀, it took 0.2 eV off the gap in the median, and up to 0.6."]}, "values": {"volume_Å3_per_atom": 32.12, "density_g_per_cm3": 2.99, "formation_energy_eV_per_atom": -0.947, "band_gap_eV": 2.07, "least_direct_gap_eV": 2.07, "magnetic_order": "none"}, "structure": {"cell": {"a": 7.278}, "sites": [["Na", "8c", 0.25, 0.25, 0.25], ["Te", "4a", 0, 0, 0]], "relaxed_in": "optB86b-vdW", "starting_structure": "a measured one from the Crystallography Open Database", "before_relaxation": {"space_group": "Fm-3m", "cell": {"a": 7.331}, "sites": [["Na", "8c", 0.25, 0.25, 0.25], ["Te", "4a", 0, 0, 0]]}}, "measured": ["Measured at an unlisted temperature: a = 7.331 Å (Klemm et al., Zeitschrift für anorganische und allgemeine Chemie 241, 281, 1939; COD 1538741). Cells that old were often given in kX units, and so may be 0.2% too short. The relaxed volume is 2.1% smaller."], "notes_on_the_results": {"notes": ["Relaxed Na₂Te: space group Fm-3m, 3 atoms in the primitive cell, 32.12 Å³ per atom, 2.99 g/cm³", "Neighbours: Na has 4 Te at 3.15 Å [NaTe₄ tetrahedron]. Te has 8 Na at 3.15 Å [TeNa₈ cube]. The shortest Na–Na distance is 3.64 Å.", "Formation energy: −0.947 eV per atom, from bcc Na (space group Im-3m) and trigonal Te (space group P3_121).", "Magnetism: no moments survive from a start with parallel spins.", "Band gap (optB86b-vdW): 2.07 eV, direct, at Γ. Spin–orbit coupling, which is left out, may narrow this gap. In our tests on 257 tellurides, pooled over methods from PBE and r²SCAN to hybrids and G₀W₀, it took 0.2 eV off the gap in the median, and up to 0.6."]}, "run_times": {"this_calculation": ["The learned potential PET-MAD, first guess at the structure, which DFT may not use (3 atoms): 10 s on 4 vCPUs (AMD EPYC).", "VASP, optB86b-vdW single point, 2 runs (3 atoms): 13 s (6×6×6 k-mesh) and 14 s (4×4×4 k-mesh, spin-polarised, light settings) on 16 vCPUs.", "The learned potential PET-OMat, finite-difference Hessian to precondition DFT's relaxation (3 atoms): 11 s on 4 vCPUs (AMD EPYC).", "VASP, optB86b-vdW relaxation (3 atoms, 4×4×4 k-mesh, 3 steps): 27 s on 16 vCPUs (Intel Xeon).", "VASP, optB86b-vdW single point with band energies (3 atoms, 5×5×5 k-mesh, bands at 31 k-points): 25 s on 16 vCPUs (AMD EPYC).", "Together these used 22 vCPU-minutes."]}}